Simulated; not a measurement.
{"material": "amorphous P₁₀As₅Te₅₀S₃₅", "nominal_atomic_percent": {"As": 5.0, "P": 10.0, "S": 35.0, "Te": 50.0}, "how_its_cells_were_made": "A learned potential (a NEP) cooled 6 melts of about 100 atoms (starting temperature 1200 K) at 0.7 K/ps, under 0.3 GPa, and another, PET-MAD, annealed them. VASP, in r²SCAN+rVV10 without spin, then relaxed each glass's atoms and volume at 0 K. The melts were cooled under a load, which was chosen to bring six trial glasses near their measured densities. So fast a quench leaves more disorder than a real glass has, and the composition may really crystallise or unmix.", "cell": "Number 5 of 6. One cell's values scatter about the glass's.", "atoms_in_the_cell": {"As": 5, "P": 9, "S": 34, "Te": 48}, "structure": {"method": "A learned potential's quench, last relaxed in r²SCAN+rVV10 by our DFT code.", "cubic_cell_side_angstrom": 14.349, "positions_angstrom": {"As": [[14.02, 4.09, 11.4], [3.82, 7.97, 12.99], [2.22, 5.41, 8.03], [14.05, 6.5, 4.91], [12.54, 9.7, 5.0]], "P": [[9.18, 6.67, 9.99], [9.34, 13.23, 12.75], [6.82, 7.91, 12.27], [13.3, 1.94, 14.02], [10.04, 12.48, 8.43], [10.47, 11.68, 10.54], [13.15, 11.62, 8.05], [1.55, 7.66, 10.85], [4.86, 5.73, 6.49]], "S": [[2.71, 9.3, 11.48], [5.65, 7.49, 7.16], [7.84, 8.34, 10.5], [10.18, 7.65, 8.57], [13.18, 11.79, 4.48], [5.25, 6.56, 11.89], [9.0, 11.06, 7.6], [8.13, 7.26, 13.67], [0.59, 12.1, 7.22], [13.96, 6.74, 7.24], [9.14, 0.02, 8.33], [5.79, 9.58, 12.77], [2.83, 7.41, 9.12], [14.3, 0.46, 13.14], [11.95, 6.33, 4.32], [8.37, 12.1, 11.3], [2.03, 6.25, 12.25], [13.51, 1.65, 1.72], [11.16, 13.37, 11.65], [4.39, 4.59, 8.2], [7.65, 5.41, 9.17], [14.04, 7.94, 10.4], [8.42, 0.56, 13.27], [2.84, 6.09, 5.92], [9.76, 12.22, 0.14], [8.25, 8.3, 5.2], [10.17, 5.68, 11.35], [0.22, 8.74, 4.68], [12.47, 9.8, 7.34], [11.38, 1.92, 13.45], [14.11, 3.86, 13.67], [5.95, 4.83, 5.12], [13.11, 11.49, 10.02], [11.82, 13.17, 7.45]], "Te": [[9.03, 3.59, 8.42], [1.18, 9.41, 0.9], [5.99, 5.12, 1.2], [9.4, 12.97, 4.36], [5.75, 1.57, 8.25], [13.36, 7.91, 1.67], [2.88, 0.59, 6.92], [5.31, 13.19, 14.16], [3.95, 7.33, 2.71], [12.18, 5.45, 8.21], [2.76, 0.03, 13.67], [7.39, 4.07, 13.33], [2.3, 13.03, 3.09], [1.04, 0.74, 9.44], [10.22, 4.68, 6.16], [2.06, 2.91, 10.74], [5.32, 2.45, 12.44], [8.76, 2.29, 4.97], [8.79, 5.62, 2.65], [13.29, 2.84, 8.04], [0.55, 0.54, 5.23], [0.09, 11.98, 0.74], [1.9, 5.77, 1.89], [1.85, 9.81, 8.02], [4.66, 13.59, 4.82], [0.72, 3.22, 4.66], [3.47, 3.92, 0.37], [4.28, 10.93, 7.87], [9.16, 8.66, 2.97], [12.66, 3.71, 2.88], [6.72, 9.96, 2.23], [7.03, 1.09, 10.78], [12.26, 6.93, 13.7], [2.92, 1.38, 1.76], [4.03, 11.29, 1.36], [12.22, 2.38, 10.63], [12.12, 11.96, 2.3], [7.3, 13.46, 2.55], [4.53, 12.47, 10.25], [4.84, 2.0, 4.78], [10.83, 0.93, 3.74], [5.89, 8.84, 4.92], [7.04, 1.9, 2.65], [6.93, 13.56, 7.46], [1.95, 12.76, 10.86], [10.27, 4.17, 0.9], [9.17, 9.69, 13.97], [11.47, 9.24, 12.49]]}}, "density": {"method": "The volume that VASP's r²SCAN+rVV10 gave after the learned potential's quench.", "known_error": "It was about 4% under the measured density in 32 chalcogenide glasses and films.", "g_per_cm3": 4.42}, "thermal_conductivity": {"method": "Calculated by the harmonic theory of Allen and Feldman, in r²SCAN+rVV10 without spin, by our plane-wave PAW DFT code. That relaxed the cell's atoms again at its volume, to 0.003 eV/Å, and found its force constants by perturbation theory, at 300 eV and Γ. They were interpolated to 4×4×4 wavevectors. The long-ranged forces of the Born charges are left out in this cell, where the filled and empty levels at that k-point, which may be a defect's, lie within 0.5 eV, and the levels there are smeared by 0.05 eV. A mode's diffusivity sums its couplings to the others by the heat flux, and we gave that sum's delta function a Gaussian's standard deviation of 0.4 meV, which is four spacings of the lower half of the modes. The modes have Bose–Einstein statistics, and the structure is frozen at every temperature. Anharmonicity, the long free paths of sound waves, any electrons' heat and a film's interfaces are left out.", "known_error": "It usually reads low, and it failed its check on changes. For about 35 chalcogenide glasses and films at room temperature, it gave a median of about 0.75 of the measured value, and 0.6 to 1.15 for eight in ten. Most bulk selenides read about 0.7, as did Ge₂Sb₂Te₅, the best-measured film, while one laboratory's films and two Te-rich glasses mostly read high. It followed the changes among bulk Ge–Ga–Se glasses, but among like tellurides it did worse than assuming none. Other temperatures are unchecked, and many such glasses soften or crystallise below 600 K.", "at_300_k_w_per_m_k": 0.14, "along_x_y_and_z_at_300_k_w_per_m_k": [0.153, 0.135, 0.131], "by_temperature_w_per_m_k": {"100 K": 0.129, "150 K": 0.135, "200 K": 0.138, "250 K": 0.139, "300 K": 0.14, "400 K": 0.141, "500 K": 0.141, "600 K": 0.141}}, "run_times": ["r²SCAN+rVV10 relaxation, perturbation theory and Allen–Feldman sums in our DFT code (96 atoms): 745 s on 16 vCPUs (AMD EPYC)."]}